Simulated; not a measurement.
{"formula": "Y4PdZn2Al", "space_group": "R-3m", "property": "optical response and colour of a metal", "method": {"name": "r²SCAN", "program": "dft", "known_error": "In our tests on 21 metals, its reflectance near 633 nm missed the measured one by 4 percentage points in the median, but by 19 to 28 in copper, TiN and AuAl₂, and in an earlier test by 38 in VN."}, "notes": ["The spectrum is that of independent particles, without local fields or spin–orbit coupling. The free electrons' damping isn't calculated, but taken as 0.1 eV. The transitions between bands are smeared by 0.1 eV, and their lifetimes, which would smooth peaks and dips, are left out.", "A reflectance is a flat surface's at normal incidence, and the colour is that of its mirror reflection in daylight. They and ε are means over polarisations. The film is free-standing and has that mean ε, and the sunlight is AM1.5G. The sphere is far smaller than the wavelength, and a value for a range is a mean over photon energy.", "The lowest plasmon is taken as the first energy at which ε₁ rises through zero with an ε₂ under 2, or under 5 if that zero is sharp. The strongest peak of energy loss can lie far higher. Over 8 eV ε₁ often grazes zero, so the plasmon can be many eV wide, and another zero could have counted. Its energy hasn't been tested against measurement."], "values": {"unscreened_plasma_energy_of_free_electrons_eV": 3.5, "least_unscreened_plasma_energy_over_polarisations_eV": 3.34, "polarisation_of_plasmon_and_onset": "none, as they are those of the mean ε", "lowest_plasmon_eV": 12.56, "interband_onset_eV": null, "reflectance_percent": {"450 nm": 48, "550 nm": 47, "633 nm": 49, "650 nm": 49}, "permittivity_at_633_nm": {"ε1": 1.1, "ε2": 16}, "interband_ε2": {"0.5 eV": 69, "0.75 eV": 32, "1 eV": 20, "1.25 eV": 15, "1.5 eV": 18, "2 eV": 16, "3 eV": 13, "5 eV": 6.3}, "colour_CIELAB": {"L*": 74, "a*": 1, "b*": 0, "C*": 1}, "sunlight_absorbed_by_an_opaque_piece_percent": 46, "daylight_through_a_10_nm_film_percent": 29, "width_of_hyperbolic_range_eV": 0.0, "absorption_of_a_small_sphere_in_water_um2_per_um3": {"400 to 700 nm": 17, "700 to 1350 nm": 7.7}, "mean_interband_ε2_from_800_to_2500_nm": 26}, "structure": {"cell": {"a": 5.036, "c": 24.603}, "sites": [["Y", "6c", 0, 0, 0.1215], ["Y", "6c", 0, 0, 0.3722], ["Pd", "3a", 0, 0, 0], ["Zn", "6c", 0, 0, 0.2454], ["Al", "3b", 0, 0, 0.5]], "relaxed_in": "r²SCAN", "starting_structure": "a calculated one from the Alexandria database"}, "ground_state": {"method": "r²SCAN", "program": "dft", "energy_above_hull_meV_per_atom": 16, "magnetic_order": "none"}, "notes_on_the_results": {"notes": ["The free electrons' plasma energy is 3.50 eV (3.6 across c and 3.3 along c). The mean ε₁ first rises through zero at 1.31 eV, but with an ε₂ of 15 that is too damped to count as a plasmon. The lowest zero that is sharp, or has little loss, is the plasmon at 12.56 eV.", "The mean ε₂ of the transitions between bands is already over 1 at 0.3 eV, the lowest energy that is looked at, so no onset is given. A clear window, in which it stays under 1 just above the plasmon, is looked for only where the plasmon lies under 5 eV.", "At 633 nm, depending on the polarisation, it reflects 50% across c and 46% along c, a contrast of 5 points by the unrounded values.", "The absorption of a small sphere of it in water has no strong, clear peak between 0.5 and 5 eV, but rises to 82 μm² per μm³ by 5 eV. The sphere's plasmon needs ε₁ near −3.5 and a small ε₂.", "From 1.26 eV to 1.83 eV, ε₁ is negative for one polarisation and positive for another, and that is the widest of several such stretches. But to count as hyperbolic it has to be larger in size than ε₂ in both, and no such range is 0.05 eV wide. Within that stretch it comes nearest at 1.34 eV, where ε is 2.6 + 15i across c and −3.1 + 17i along c."]}, "run_times": {"this_property": ["r²SCAN single point with independent-particle optics (8 atoms, 392 k-points, 122 bands, k·p interpolation between the k-points): 95 s on 4 vCPUs (AMD EPYC)."]}}